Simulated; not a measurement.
{"formula": "Mg3Al2Si3O12", "space_group": "Ia-3d", "property": "the electronic and static permittivities, Born charges and optical vibrations at Γ", "method": {"name": "the dielectric response, starting from the crystal as relaxed in B3LYP", "program": "our DFT code", "run_in": "B3LYP", "as_run": ["Our DFT code calculated the response to a field and the vibrations at Γ by perturbation theory in B3LYP, for the relaxed crystal. The force constants come from a coarser k-mesh than usual, and are corrected by the change that r²SCAN shows between the two."], "by_quantity": ["birefringence: B3LYP, of the electrons alone, at long wavelengths; in size", "refractive index: B3LYP, of the electrons alone, at long wavelengths"], "in_general": "Perturbation theory gives the electronic permittivity and, except in most magnets, the Born charges. Where it can't take the ground state's functional, another stands in. Harmonic vibrations give the ions' part. Against measurements, r²SCAN's electronic permittivity was typically 5% off (HSE06's 2%), at worst 31% high or 66% low, and the top frequency 3%. Across 120 crystals, r²SCAN's static permittivity was typically 4% off below 20, and 21% above. Our DFT code gives the electrons' response and force constants. A repeat uses VASP. Our own scripts take slopes where runs give only forces or Berry phases, impose symmetry and sum rules, find the modes, and apply Gonze and Lee's formulas."}, "notes": ["Our DFT code calculated the response to a field and the vibrations at Γ by perturbation theory in B3LYP, for the relaxed crystal. The force constants come from a coarser k-mesh than usual, and are corrected by the change that r²SCAN shows between the two."], "values": {"electronic_permittivity": 2.85, "static_permittivity": 17.9, "refractive_index": 1.687, "birefringence": 0, "lowest_optical_vibration_at_Γ_in_cm⁻¹": 79, "highest_vibration_at_Γ_without_the_longitudinal_shift_in_cm⁻¹": 1058, "highest_vibration_at_Γ_with_the_longitudinal_shift_in_cm⁻¹": 1058}, "structure": {"cell": {"a": 11.518}, "sites": [["Mg", "24c", 0.125, 0, 0.25], ["Al", "16a", 0, 0, 0], ["Si", "24d", 0.375, 0, 0.25], ["O", "96h", 0.0329, 0.5493, 0.3465]], "relaxed_in": "B3LYP", "starting_structure": "a measured one from the Crystallography Open Database"}, "notes_on_the_results": {"notes": ["Electronic permittivity ε∞, with the ions held: 2.85. Well below the gap and above the vibrations, the mean gives a refractive index of 1.687.", "Born charges in e, as means over directions: Mg +2.28 (principal values +1.99, +2.41 and +2.43), Al +3.13 (principal values +2.76, +3.32 and +3.32), Si +3.11, O −1.87 (principal values −2.41, −1.62 and −1.58).", "Static permittivity, with the ions free and the cell held: 17.9. Of the 15.1 that the ions add to the mean, 7.95 comes from the vibration at 98 cm⁻¹ (kinetic energy 80% Mg), 2.43 from that at 172 cm⁻¹ (75% Mg and 16% O) and 1.46 from that at 448 cm⁻¹ (64% Al and 32% O). The polar vibrations' mean frequency, weighted by what each adds and taken over inverse squares, is 127 cm⁻¹.", "Optical vibrations at Γ, without the longitudinal shift, run from 79 to 1058 cm⁻¹, and number 237. The lowest one's kinetic energy is 81% Mg and 17% O, and the highest one's 61% O and 37% Si. With the field that a long polar wave brings, the polar vibrations reach 1046 cm⁻¹ at most, so the highest frequency is still the 1058 of one that isn't polar."]}, "run_times": {"this_calculation": ["Our DFT code, B3LYP DFPT Γ-point phonons with their ground state (80 atoms, 2×2×2 k-mesh): 74 min on 32 vCPUs (Intel Xeon).", "Our DFT code, r²SCAN DFPT Γ-point phonons with their ground state, 2 runs (80 atoms): 51 s (2×2×2 k-mesh) and 2.5 min (3×3×3 k-mesh) on 16 vCPUs.", "Our DFT code, B3LYP single point (80 atoms, 2×2×2 k-mesh): 26 s on 16 vCPUs (AMD EPYC).", "Our DFT code, B3LYP DFPT permittivity and Born charges with their ground state (80 atoms, 2×2×2 k-mesh): 5.2 min on 32 vCPUs (AMD EPYC).", "Together these used 43 vCPU-hours."]}}